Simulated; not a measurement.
{"reaction": "ZrCp(OiPr)3 → ZrCpH(OiPr)2 + Me2CO", "what": "β-Hydride elimination from OiPr in (cyclopentadienyl)triisopropoxozirconium, in the gas", "ligands": {"Cp": "cyclopentadienyl", "OiPr": "isopropoxo"}, "about": "Each species is calculated as one uncharged molecule in vacuum, in its lowest form found, whatever its form in a real solid, liquid or vapour. Molecules are chosen to fill series, and some have never been made.", "series": ["β-Hydride elimination from OiPr in MCp(OiPr)3, in the gas", "β-Hydride elimination from X in ZrCpX3, in the gas", "β-Hydride elimination from OiPr in Zr(OiPr)3Z, in the gas"], "method": {"program": "The DFT code, in Gaussian basis sets, with all electrons and scalar relativity (X2C).", "structures": "Shapes, conformers and spins were searched with the learned potential OrbMol-v2. The lowest few of each spin were then relaxed in PBE0-D3(BJ), which also gave the harmonic vibrations. That used x2c-TZVPPall on C and H, and the energies' basis on other atoms.", "energies": "Single points on those structures, each with a search for lower electronic states, in x2c-TZVPPall (quadruple zeta from K on) with added diffuse functions, and with no counterpoise correction. Open shells are unrestricted, and so is a singlet where that lowers it. Each species has the spin that is lowest in ωB97M-V, which is the main method. ωB97M(2) is a double hybrid.", "thermal_terms": "An ideal gas at 1 bar, of rigid rotors with PBE0-D3(BJ)'s unscaled harmonic vibrations. The entropy of modes under about 100 cm⁻¹ is damped by Grimme's formula. Only one conformer counts, so entropies and free energies of floppy molecules are rough. All the methods share these terms, and the spin–orbit shift.", "charges_and_bond_orders": "Intrinsic charges and spin populations come from the DFT code's own form of intrinsic atomic orbitals, and bond orders are Wiberg–Mayer indices in similar orbitals.", "spin_orbit_coupling": "Its shift is that of self-consistent two-component PBE0, in a triple-zeta basis with spin–orbit core potentials on heavy atoms. A light degenerate radical has its first-order lowering instead, and a free F, Cl or Br atom has its hydride's shift plus that lowering (an atom's from the DFT code's built-in PBE atom)."}, "check_against_measurements": "This kind of step is unchecked, as the check had no such case. On 16 measured enthalpies of reductive elimination (of H2, CH4, SiH4 or a halogen, mostly from groups 13 and 14), ωB97M-V is off by a mean of 11 kJ/mol (3.7%), and passes the marks that were set beforehand.", "check_of_the_search": "Of 139 random reactions that were searched again, with 2.5 times the effort and other random starts, 0 of 263 species and 2 of 32 saddles came out over 4 kJ/mol lower. The largest fall in a barrier was 41 kJ/mol (13%). The reaction enthalpies moved by a mean of 0.1 kJ/mol (0.04%). That leaves out 1 whose repeat hadn't ended.", "products_less_reactants": {"enthalpy_at_298_K_kJ_per_mol": {"ωB97M-V": 201.9, "PBE0-D3(BJ)": 206.2, "r²SCAN-D4": 205.4, "ωB97M(2)": 205.8}, "agreement": "The 4 values agree on its sign. They span 4 kJ/mol, or 2% of ωB97M-V's.", "its_parts_kJ_per_mol": {"ωB97M-V electronic energy": 220.8, "spin–orbit shift": 0.0, "PBE0-D3(BJ) zero-point energy": -19.2, "heating to 298 K": 0.4}, "PBE0-D3(BJ)_entropy_at_298_K_J_per_mol_K": 169, "ωB97M-V_Gibbs_energy_at_1_bar_kJ_per_mol": {"298 K": 151, "500 K": 115, "700 K": 79}, "D3(BJ)_dispersion's_part_of_PBE0's_value_kJ_per_mol": 15.8}, "barrier": {"path": "One step, in the reactant's spin, in which a hydrogen moves from the ligand's β carbon to the centre, through a four-membered ring. No other mechanism was searched, and one may be faster.", "search": "It's the lowest found in 48 tries with the learned potential OrbMol-v2, refined in PBE0-D3(BJ). It was followed downhill to both sides in PBE0-D3(BJ) too. ", "check_against_measurements": "This reaction counts as unchecked, as the check had too few cases like it. A check on 9 measured activation energies (of β-hydride elimination from alkyls of B, Al and Ga, and of the decay of SiH4, Si2H6 and GeH4) missed its marks, as only 5 gave a saddle in PBE0. With ωB97M-V added for such saddles, 9 of the same cases give one, and ωB97M-V is off by a mean of 10 kJ/mol (6.3%), and most on Si2H6, whose saddle lies under its products. Its changes between like molecules are 83% off, and too few are clear for a verdict.", "notes": ["In enthalpy the saddle lies below the separate products, so parting those takes more than this barrier."], "from_the_separate_reactants_to_the_saddle_without_tunnelling": {"enthalpy_at_298_K_kJ_per_mol": {"ωB97M-V": 186.9, "PBE0-D3(BJ)": 194.2, "r²SCAN-D4": 187.4, "ωB97M(2)": 193.2}, "agreement": "The 4 values agree on its sign. They span 7 kJ/mol, or 4% of ωB97M-V's.", "its_parts_kJ_per_mol": {"ωB97M-V electronic energy": 203.2, "spin–orbit shift": 0.0, "PBE0-D3(BJ) zero-point energy": -15.4, "heating to 298 K": -0.8}, "PBE0-D3(BJ)_entropy_at_298_K_J_per_mol_K": -17, "ωB97M-V_Gibbs_energy_at_1_bar_kJ_per_mol": {"298 K": 192, "500 K": 194, "700 K": 197}, "D3(BJ)_dispersion's_part_of_PBE0's_value_kJ_per_mol": -4.8}, "saddle_in_PBE0-D3(BJ)": {"imaginary_wavenumber_cm⁻¹": 72, "breaking": [{"bond": "C–H", "length_Å": 2.211, "order": 0.07}, {"bond": "Zr–O", "length_Å": 2.446, "order": 0.24}], "forming": [{"bond": "Zr–H", "length_Å": 1.898, "order": 0.7}], "moving_hydrogen's_intrinsic_charge_e": -0.33, "centre's_intrinsic_charge_e": 1.36, "atoms_Å": "Zr 0.000 0.000 0.000; C 1.190 2.168 0.588; C 0.248 2.499 -0.404; C -1.042 2.308 0.138; C -0.895 1.865 1.465; C 0.483 1.766 1.743; H 2.261 2.209 0.485; H 0.471 2.812 -1.413; H -1.976 2.466 -0.378; H -1.697 1.615 2.140; H 0.919 1.425 2.669; C -1.222 -1.225 3.728; C -1.573 -1.714 2.333; C -3.030 -1.457 1.988; O -0.742 -1.124 1.388; H -1.820 -1.739 4.483; H -1.408 -0.152 3.816; H -0.168 -1.408 3.938; H -1.401 -2.800 2.295; H -3.247 -1.810 0.979; H -3.247 -0.386 2.031; H -3.696 -1.969 2.686; C 2.232 -1.733 -2.410; C 1.748 -2.188 -1.066; C 2.760 -2.791 -0.140; O 0.550 -2.242 -0.808; H 3.135 -1.129 -2.320; H 1.448 -1.181 -2.922; H 2.483 -2.625 -2.994; H 1.883 -0.178 -0.157; H 2.332 -2.920 0.851; H 3.039 -3.772 -0.539; H 3.663 -2.183 -0.092; C -3.123 0.187 -2.465; C -1.681 0.598 -2.706; C -1.206 0.203 -4.093; O -0.857 0.012 -1.750; H -3.218 -0.898 -2.547; H -3.442 0.481 -1.463; H -3.793 0.653 -3.191; H -1.613 1.694 -2.620; H -0.172 0.517 -4.244; H -1.823 0.665 -4.866; H -1.257 -0.882 -4.209"}}, "rates": {"method": "Transition-state theory for this one path, with no tunnelling or recrossing. It's capped where the step or its reverse would outrun the collisions of hard spheres 5 Å across. It's the forward rate alone, in the high-pressure limit, so a small molecule at a reactor's pressure can be far slower, and a surface far faster. The rates aren't checked against measurements, and an error of 10 kJ/mol changes one 8-fold at 300 °C. The methods share their entropies, whose error can be tenfold too, and isn't in the spread.", "200 °C": {"log10_of_the_rate_per_s": {"ωB97M-V": -8.4, "PBE0-D3(BJ)": -9.2, "r²SCAN-D4": -8.5, "ωB97M(2)": -9.1}, "spread_across_methods_in_powers_of_ten": 0.8, "in_ωB97M-V": {"set_by": "the saddle", "ΔH_kJ_per_mol": 187, "log10_of_the_prefactor_of_exp(−ΔH/RT)_per_s": 12.2}}, "300 °C": {"log10_of_the_rate_per_s": {"ωB97M-V": -4.7, "PBE0-D3(BJ)": -5.4, "r²SCAN-D4": -4.8, "ωB97M(2)": -5.3}, "spread_across_methods_in_powers_of_ten": 0.7, "in_ωB97M-V": {"set_by": "the saddle", "ΔH_kJ_per_mol": 187, "log10_of_the_prefactor_of_exp(−ΔH/RT)_per_s": 12.3}}, "400 °C": {"log10_of_the_rate_per_s": {"ωB97M-V": -2.1, "PBE0-D3(BJ)": -2.7, "r²SCAN-D4": -2.1, "ωB97M(2)": -2.6}, "spread_across_methods_in_powers_of_ten": 0.6, "in_ωB97M-V": {"set_by": "the saddle", "ΔH_kJ_per_mol": 187, "log10_of_the_prefactor_of_exp(−ΔH/RT)_per_s": 12.4}}}, "species": [{"species": "ZrCp(OiPr)3", "name": "(cyclopentadienyl)triisopropoxozirconium", "formula": "C14H26O3Zr", "spin": "singlet", "starts_relaxed": {"by the learned potential": 56, "by DFT, until clearly higher": 2}, "in_PBE0-D3(BJ)": {"bonds_to_the_centre": [{"ligand": "Cp", "count": 1, "binds": "by 5 of its 5 possible donor atoms", "distances_Å": {"Zr–C": [2.535, 2.545, 2.549, 2.55, 2.552]}, "sum_of_those_bonds'_orders": 1.01, "ligand's_intrinsic_charge_e": -0.4}, {"ligand": "OiPr", "count": 3, "distances_Å": {"Zr–O": 1.932}, "bond_order": 0.97, "relaxed_force_constant_N_per_m": 342, "ligand's_intrinsic_charge_e": -0.37}], "angles_degrees": {"Cp–Zr–O": [111, 113, 115], "O–Zr–O": [106]}, "centre's_charge_e": {"intrinsic": 1.51, "Bader": 2.51}, "dipole_moment_D": 0.77, "highest_filled_level_eV": -6.86, "orbital_gap_eV": 6.6, "zero_point_energy_kJ_per_mol": 991.5, "entropy_at_298_K_J_per_mol_K": 684, "strongest_harmonic_infrared_bands_[cm⁻¹,km/mol]": [[812, 203], [1045, 448], [1180, 193], [1201, 1014], [3130, 240]], "atoms_Å": "Zr 0.000 0.000 0.000; C 1.625 1.900 0.494; C 0.755 2.384 -0.502; C -0.535 2.494 0.063; C -0.461 2.072 1.403; C 0.875 1.695 1.670; H 2.677 1.690 0.370; H 1.021 2.616 -1.522; H -1.426 2.823 -0.451; H -1.284 2.026 2.100; H 1.251 1.313 2.607; C -1.187 -1.061 3.681; C -1.761 -1.501 2.347; C -3.182 -1.006 2.146; O -0.950 -1.065 1.302; H -1.779 -1.453 4.511; H -1.181 0.030 3.751; H -0.161 -1.417 3.789; H -1.772 -2.600 2.322; H -3.559 -1.321 1.172; H -3.209 0.087 2.187; H -3.848 -1.394 2.920; C 3.024 -0.827 -2.336; C 2.891 -1.249 -0.883; C 3.230 -2.714 -0.685; O 1.595 -1.005 -0.432; H 4.038 -0.995 -2.704; H 2.787 0.233 -2.450; H 2.329 -1.400 -2.954; H 3.589 -0.647 -0.281; H 3.113 -2.992 0.363; H 2.559 -3.336 -1.281; H 4.258 -2.922 -0.988; C -3.160 -0.046 -2.759; C -1.725 0.445 -2.742; C -0.960 0.015 -3.980; O -1.080 -0.029 -1.603; H -3.180 -1.137 -2.800; H -3.682 0.271 -1.855; H -3.698 0.344 -3.626; H -1.735 1.546 -2.707; H 0.068 0.377 -3.939; H -1.430 0.404 -4.886; H -0.934 -1.076 -4.042"}}, {"species": "ZrCpH(OiPr)2", "name": "(cyclopentadienyl)hydridodiisopropoxozirconium", "formula": "C11H20O2Zr", "spin": "singlet", "starts_relaxed": {"by the learned potential": 40, "by DFT, until clearly higher": 2}, "in_PBE0-D3(BJ)": {"bonds_to_the_centre": [{"ligand": "Cp", "count": 1, "binds": "by 5 of its 5 possible donor atoms", "distances_Å": {"Zr–C": [2.512, 2.513, 2.537, 2.538, 2.546]}, "sum_of_those_bonds'_orders": 1.08, "ligand's_intrinsic_charge_e": -0.35}, {"ligand": "H", "count": 1, "distances_Å": {"Zr–H": 1.862}, "bond_order": 0.83, "relaxed_force_constant_N_per_m": 152, "ligand's_intrinsic_charge_e": -0.31}, {"ligand": "OiPr", "count": 2, "distances_Å": {"Zr–O": 1.918}, "bond_order": 1.04, "relaxed_force_constant_N_per_m": 366, "ligand's_intrinsic_charge_e": -0.33}], "angles_degrees": {"Cp–Zr–H": [102], "Cp–Zr–O": [118], "H–Zr–O": [103], "O–Zr–O": [109]}, "centre's_charge_e": {"intrinsic": 1.33, "Bader": 2.34}, "dipole_moment_D": 2.35, "highest_filled_level_eV": -7.04, "orbital_gap_eV": 6.53, "zero_point_energy_kJ_per_mol": 752.7, "entropy_at_298_K_J_per_mol_K": 558, "strongest_harmonic_infrared_bands_[cm⁻¹,km/mol]": [[815, 174], [1045, 240], [1199, 497], [1222, 223], [1632, 304]], "atoms_Å": "Zr 0.000 0.000 0.000; C 1.191 1.624 1.545; C 0.952 0.447 2.282; C -0.446 0.316 2.451; C -1.064 1.412 1.819; C -0.055 2.218 1.250; H 2.157 1.987 1.229; H 1.701 -0.237 2.650; H -0.948 -0.485 2.972; H -2.128 1.585 1.749; H -0.208 3.125 0.689; H -0.268 1.318 -1.287; C 2.912 -2.769 0.027; C 2.862 -1.452 -0.725; C 3.920 -0.478 -0.242; O 1.591 -0.885 -0.605; H 3.881 -3.255 -0.103; H 2.754 -2.598 1.094; H 2.134 -3.443 -0.333; H 3.031 -1.651 -1.792; H 4.922 -0.885 -0.394; H 3.791 -0.276 0.824; H 3.845 0.466 -0.785; C -3.710 -1.186 0.697; C -2.652 -1.948 -0.078; C -2.285 -3.259 0.593; O -1.508 -1.162 -0.238; H -3.937 -0.241 0.202; H -3.358 -0.972 1.709; H -4.632 -1.767 0.772; H -3.042 -2.167 -1.081; H -3.155 -3.912 0.676; H -1.899 -3.070 1.599; H -1.515 -3.777 0.021"}}, {"species": "Me2CO", "name": "acetone", "formula": "C3H6O", "smiles": "CC(C)=O", "spin": "singlet"}], "run_times": ["search over shapes, conformers and spins, with the learned potential OrbMol-v2, 3 runs (10 to 44 atoms): 17 to 718 s each on 4 vCPUs (AMD EPYC, Intel Xeon).", "PBE0-D3(BJ) relaxations and vibrations, in the DFT code, 2 runs (34 to 44 atoms): 625 to 1,438 s each on 16 vCPUs (AMD EPYC).", "single points in four functionals, with PBE0's charges and bond orders, in the DFT code, 3 runs (34 to 44 atoms): 263 to 503 s each on 16 vCPUs (AMD EPYC).", "PBE0-D3(BJ) relaxations and vibrations, in the DFT code (10 atoms): 15 s on 4 vCPUs (AMD EPYC).", "single points in four functionals, with PBE0's charges and bond orders, in the DFT code (10 atoms): 29 s on 4 vCPUs (AMD EPYC).", "PBE0 single points without and with spin–orbit coupling, in the DFT code, 3 runs (34 to 44 atoms): 52 to 86 s each on 16 vCPUs (AMD EPYC, Intel Xeon).", "PBE0 single points without and with spin–orbit coupling, in the DFT code (10 atoms): 5 s on 4 vCPUs (AMD EPYC).", "search for the saddle point, with the learned potential OrbMol-v2 (44 atoms): 2,723 s on 4 vCPUs (AMD EPYC).", "PBE0-D3(BJ) saddle search and vibrations, in the DFT code (44 atoms): 2,968 s on 16 vCPUs (AMD EPYC)."]}